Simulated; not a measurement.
{"formula": "Fe2Pd3Pt", "space_group": "Cmmm", "property": "electric field gradients and quadrupole couplings", "method": {"name": "r²SCAN", "program": "our DFT code", "known_error": "These runs use our DFT code's usual PAW data, as the ground state did."}, "notes": ["The gradients are for atoms at rest. Vzz is the tensor's principal value of largest size. A coupling is the size of eQVzz/h, for the isotope's tabulated quadrupole moment Q (Stone, IAEA, INDC(NDS)-0833, 2021). A site's number counts its element's sites in the structure's order.", "Spin–orbit coupling is left out, which can move the gradients at and beside Pt. In our tests it moved some heavy elements' by next to nothing, and Bi's in Bi₂Se₃ by over half.", "We haven't compared a gradient at Pt with measurement, so the known error doesn't cover it.", "The gradients are those of the magnetic state, whose order, uneven filling of the orbitals or slight distortion can give a site a gradient or an asymmetry that the structure's symmetry forbids. Where it makes a site's atoms differ, the largest is given. An NQR line leaves out the hyperfine field of that order, which would split it.", "The remaining notes are on the crystal's structure and ground state.", "r²SCAN puts the magnetic metals Cr, Fe and Co too low in energy beside many of their compounds, so one that has been made can seem unstable, most of all where that element is among its competing phases.", "r²SCAN can give a metal moments that are too large, or that the real one lacks, and can choose the wrong order."], "caution": "Some of these results are doubtful; see the notes after them.", "structure": {"cell": {"a": 3.859, "b": 11.498, "c": 3.851}, "sites": [["Fe", "4i", 0, 0.3339, 0], ["Pd", "2c", 0.5, 0, 0.5], ["Pd", "4j", 0, 0.1697, 0.5], ["Pt", "2a", 0, 0, 0]], "relaxed_in": "r²SCAN", "starting_structure": "a calculated one from the Alexandria database"}, "values": {"sites": {"Fe": {"Vzz_1e21_V_per_m2": 4.77, "asymmetry": 0.19}, "Pd1": {"Vzz_1e21_V_per_m2": 2.98, "asymmetry": 0.93, "isotope": "105Pd", "quadrupole_coupling_size_MHz": 47.6, "highest_NQR_line_MHz": 12.8}, "Pd2": {"Vzz_1e21_V_per_m2": -2.65, "asymmetry": 0.92, "isotope": "105Pd", "quadrupole_coupling_size_MHz": 42.4, "highest_NQR_line_MHz": 11.3}, "Pt": {"Vzz_1e21_V_per_m2": -3.67, "asymmetry": 0.26, "Vzz_axis": "along c"}}}, "ground_state": {"method": "r²SCAN", "program": "our DFT code", "energy_above_hull_meV_per_atom": 37, "magnetic_order": "ferromagnetic"}, "notes_on_the_results": {"notes": ["By Löwdin's projections in our DFT code, Pt's d orbitals hold 9.09 electrons, and dxy + dx²−y² − (dxz + dyz)/2 − dz² is +0.01, with z along the axis of Vzz. These counts move charge from anions to cations, so they compare only between sites with like neighbours, and to about 0.03 electron. A positive imbalance makes Vzz more positive, but uneven p orbitals, which aren't counted, often outweigh it.", "The gradient at Pd1, Pd2 and Pt is what is left of large parts that cancel. In our repeats of gradients over 0.3 × 10²¹ V/m² that passed our other checks, our DFT code's and VASP's sizes differed by over a quarter at 3 of 36 sites of Pd.", "At Fe, Pd1 and Pd2, a coarser mesh of k-points may change the gradient by up to a quarter, or by 0.04 × 10²¹ V/m² where it is small.", "Where the asymmetry is near 1, Vzz's sign and axis say little."]}, "run_times": {"this_property": ["Our DFT code, r²SCAN single point with electric field gradients (6 atoms, 4,500 k-points, spin-polarised): 1.7 min on 16 vCPUs (Intel Xeon).", "Our DFT code, r²SCAN single point with electric field gradients on a coarser k-mesh as a check (6 atoms, 2,112 k-points, spin-polarised): 92 s on 4 vCPUs (Intel Xeon).", "Our DFT code, r²SCAN single point (6 atoms, 972 k-points, spin-polarised): 2.2 min on 4 vCPUs (Intel Xeon).", "Together these used 42 vCPU-minutes."]}}